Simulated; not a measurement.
{"formula": "K2GeAs2", "space_group": "Ibam", "property": "surface energy and band edges", "of": {"face": "(1 3 0)", "termination": "K, with As at 1.03 Å and As at 2.33 Å beneath it as cut"}, "method": {"name": "r²SCAN+rVV10 on a slab, with HSE06 for the band edges that are marked so", "program": "dft", "known_error": "In our tests on ten faces, ionisation energies were on average 0.4 eV off in HSE06 and 0.8 in r²SCAN, and up to 1.1 and 1.7 too low (MgO), and seven faces' affinities 0.3 and 0.4 eV off on average, and up to 0.9 and 1.2; the surface energy is untested."}, "notes": ["The cut isn't flat, but goes round some atoms.", "The cut breaks 12.4 K–As (3.37 to 3.46 Å) bonds per nm², for the two new faces together.", "The slab is bare and stoichiometric. A learned potential (PET-OMat) chose its cut and starting positions, from which r²SCAN+rVV10 relaxed it, with its middle held. A reconstruction may have been missed."], "caution": "The crystal's structure or ground state is in some doubt; see the notes after the results.", "values": {"surface_energy_J_per_m2": 0.34, "ionisation_energy_eV": 2.61, "electron_affinity_eV": 1.52, "ionisation_energy_hse06_eV": 2.86, "electron_affinity_hse06_eV": 1.29, "gap_at_face_eV": 1.09, "tensile_surface_stress_averaged_over_directions_N_per_m": 0.2, "outer_atoms_move_out_from_slab_middle_A": {"K": -0.06}}, "structure": {"cell": {"a": 6.957, "b": 13.291, "c": 6.528}, "sites": [["K", "8j", 0.1662, 0.3575, 0], ["Ge", "4a", 0, 0, 0.25], ["As", "8j", 0.1736, 0.1039, 0]], "relaxed_in": "r²SCAN+rVV10", "starting_structure": "a measured one from the Crystallography Open Database", "slab": {"atoms": 50, "thickness_A": 18.7, "surface_cell": {"a": 6.53, "b": 12.79, "gamma": 75.2}}}, "ground_state": {"method": "r²SCAN+rVV10", "program": "dft", "energy_above_hull_meV_per_atom": 0, "magnetic_order": "none"}, "notes_on_the_results": {"notes": ["The remaining notes are on the crystal's structure and ground state.", "At its size, the gap in r²SCAN+rVV10 is typically 20 to 40% too narrow, by our tests, and can be under half the real one."]}, "run_times": {"this_property": ["The learned potential PET-OMat, first guess at the structure, which DFT may not use (10 atoms): 11 s on 4 vCPUs (AMD EPYC).", "The learned potential PET-OMat, screening and relaxations of candidate slabs, 3 runs (at most 128 atoms): from 45 s (1 face) to 4.7 min (13 faces) on 16 vCPUs (AMD EPYC), summing to 6.6 min.", "r²SCAN+rVV10 relaxation in a fixed cell, 3 runs (9 k-points, cell with vacuum): from 30 s (20 atoms, 5 steps) to 72 s (30 atoms, 5 steps) on 4 vCPUs (Intel Xeon 6975P-C), summing to 2.4 min.", "r²SCAN+rVV10 single point, 4 runs: from 8 s (10 atoms, 48 k-points) to 22 s (10 atoms, 56 k-points) on 4 vCPUs (Intel Xeon), summing to 57 s.", "r²SCAN+rVV10 single point, 2 runs (30 atoms, cell with vacuum): 20 s (16 k-points) and 32 s (8 k-points) on 16 vCPUs (AMD EPYC).", "r²SCAN+rVV10 relaxation in a fixed cell, 3 runs (9 k-points, cell with vacuum): from 14 s (30 atoms, 2 steps) to 38 s (50 atoms, 4 steps) on 16 vCPUs (AMD EPYC), summing to 73 s.", "r²SCAN+rVV10 single point, 4 runs (cell with vacuum): from 20 s (20 atoms, 4 k-points) to 47 s (30 atoms, 12 k-points) on 4 vCPUs, summing to 2.1 min.", "r²SCAN+rVV10 single point, 2 runs (cell with vacuum): 22 s (40 atoms, 16 k-points) and 35 s (50 atoms, 8 k-points) on 16 vCPUs (AMD EPYC).", "r²SCAN+rVV10 single point with band energies, 3 runs (cell with vacuum): from 29 s (30 atoms, 12 k-points, bands at 16 k-points) to 64 s (50 atoms, 8 k-points, bands at 15 k-points) on 16 vCPUs (AMD EPYC), summing to 2.1 min.", "r²SCAN+rVV10 single point with band energies, 2 runs (10 atoms, bands at 1 k-point): 6 s (48 k-points) and 9 s (32 k-points) on 4 vCPUs.", "HSE06 single point with band energies (10 atoms, 48 k-points, bands at 2 k-points): 19 s on 16 vCPUs (AMD EPYC).", "HSE06 single point, 3 runs (cell with vacuum): from 21 s (20 atoms, 4 k-points) to 32 s (30 atoms, 4 k-points) on 16 vCPUs (AMD EPYC), summing to 83 s.", "Together these used 4.0 vCPU-hours.", "These runs were for 3 cuts of its faces together."]}}